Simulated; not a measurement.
{"formula": "Pb3GaCl7", "space_group": "C2/m", "property": "refractive index and optical absorption", "method": {"name": "r²SCAN+rVV10 by independent particles, moved to HSE06's gap, without excitons, local fields, phonons or spin–orbit coupling", "program": "dft", "known_error": "In our tests on 54 crystals with direct gaps over 1.2 eV, it missed the refractive index measured below the gap by 3% on average, while Abbe numbers were about a quarter too high, and absorption near the edge was often only half the measured."}, "notes": ["If p, d or f levels of Pb form a band edge, spin–orbit coupling mixes them, which can brighten a weak or forbidden transition, though not one that parity forbids, and can shrink the spread between polarisations.", "The onsets share the error of HSE06's gap. In our tests on ten halides of Tl or Pb, HSE06 without spin–orbit coupling missed the measured gap by 0.3 eV on average, either way.", "In our tests on five halides of Tl or Pb, HSE06's gap with the coupling was 0.4 to 1.0 eV narrower than the measured one.", "Coordinates of k are in the reciprocal axes of the conventional cell.", "The remaining notes are on the crystal's structure and ground state.", "Without spin–orbit coupling, the gap in r²SCAN+rVV10 of a halide of Tl or Pb is typically about 10% too narrow.", "With spin–orbit coupling a gap in r²SCAN+rVV10 is usually too narrow, so it needn't be nearer the real one than the gap without."], "caution": "Some of these results are doubtful; see the notes after them.", "values": {"refractive_index_at_long_wavelengths": 2.1, "electronic_permittivity": 4.4, "refractive_index_at_589_nm": 2.18, "refractive_index_at_589_nm_by_polarisation": {"at 10° from c": 2.13, "nearly perpendicular to the bc plane": 2.18, "along b": 2.22}, "birefringence_at_long_wavelengths": 0.074, "birefringence_at_589_nm": 0.088, "abbe_number": 19, "onset_of_direct_absorption_at_1_per_μm_eV": 4.34, "onset_above_band_gap_eV": 0.35, "onset_of_direct_absorption_at_10_per_μm_eV": 4.62, "direct_absorption_at_589_nm_per_μm": 0, "efficiency_of_an_ideal_solar_cell_0.5_μm_thick_by_direct_absorption_percent": 0.0}, "structure": {"cell": {"a": 9.003, "b": 10.738, "c": 6.929, "beta": 110.13}, "sites": [["Ga", "2a", 0, 0, 0], ["Pb", "2b", 0, 0.5, 0], ["Pb", "4h", 0, 0.2668, 0.5], ["Cl", "2c", 0, 0, 0.5], ["Cl", "4i", 0.3341, 0, 0.2843], ["Cl", "8j", 0.1735, 0.2875, 0.2164]], "relaxed_in": "r²SCAN+rVV10", "starting_structure": "a guess, made by putting other elements into a known structure and scaling its cell"}, "ground_state": {"method": "r²SCAN+rVV10", "program": "dft", "energy_above_hull_meV_per_atom": 121, "magnetic_order": "none"}, "notes_on_the_results": {"notes": ["Every transition is moved up by 0.72 eV, which makes the least direct gap 4.28 eV, as in HSE06. The band gap in HSE06 is 4.00 eV, and without phonons nothing is absorbed between the two.", "The transition across r²SCAN+rVV10's least direct gap, at the zone-boundary point k = (0, 0, 0.5), is weak: its Kane energy 2|p|²/m is 0.43 eV, as a mean over polarisations. The first transition at that point whose mean Kane energy is 1 eV or more lies 0.81 eV higher.", "Some polarisation reaches 1 per μm at 4.30 eV, and at 4.42 eV all of them do, a spread of 0.12 eV. The first polarisation lies at 33° from c and the last at 35° from a, 71° apart.", "Up to 11 eV, the mean ε₂, smoothed by 0.1 eV, has peaks of 9.2 at 6.1 eV and 8.9 at 6.8 eV.", "Spin–orbit coupling, which is left out, narrows the least direct gap by 0.55 eV, and may move the onsets by as much."]}, "run_times": {"this_property": ["HSE06 single point with band energies (11 atoms, 18 k-points, bands at 9 k-points): 26 s on 16 vCPUs (Intel Xeon).", "r²SCAN+rVV10 single point with independent-particle optics (11 atoms, 60 k-points, 108 bands, k·p interpolation between the k-points): 68 s on 4 vCPUs (Intel Xeon).", "r²SCAN+rVV10 single point with independent-particle optics (11 atoms, 60 k-points, 1 k-point for the optics, 28 empty bands): 32 s on 4 vCPUs (Intel Xeon).", "Together these used 14 vCPU-minutes."]}}